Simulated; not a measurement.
{"formula": "Rb3Ac2ScTe6", "space_group": "C2/m", "property": "orbital make-up of the electronic states", "method": {"name": "r²SCAN+rVV10, with Löwdin's projections of the states", "program": "our DFT code", "known_error": "In our tests on 61 crystals, our DFT code and VASP agreed within 0.05 eV on a centre and 1 point on a share nine times in ten, but another choice of orbitals often changes a share by 10 to 60% of itself, and typically moves a centre by 0.1 eV, or by 0.3 for an early metal's d and 0.7 for a metal's p."}, "notes": ["Our DFT code projects the states on free atoms' orbitals, made orthogonal by Löwdin's method, and our own script averages over energy, so counts and shares are approximate.", "A shell's centre is the mean energy of the middle 80% of its filled states, over all its element's atoms, and its marks are the means around their 10% and 90% points. Its count includes its share of the bonds, so a formally empty shell has one too.", "Energies are from the valence-band top, and states are counted down to −12 eV, or −17 for Rb 4p, Sc 3d, Ac 6d, Te 5s and Te 5p. A shell may have gaps between its marks, so its centre is a mean and needn't be a level. Weight in a distant band can pull a mark far out, and the centre too.", "The shares of the highest filled and the lowest empty state are means over any states that are degenerate with them. Those within 0.3 eV can differ, since a flatter band nearby can outweigh that state.", "The rest of the states lies in shells that aren't named, such as most elements' outer s, or in no orbital, as between the atoms. Most metals' empty p shells aren't projected on, so their neighbours' counts and shares take in part of that weight.", "The d shells of Sc and Ac are wide enough to take in part of the neighbours' states, so their weight in the filled states can be too high.", "The f shell of Ac is empty in the free atom, so its count is mixed in from other states, and its weight in the filled states depends much on the projection.", "These states are calculated without spin–orbit coupling, which would split Rb 4p and Te 5p.", "The remaining notes are on the crystal's structure and ground state.", "The gap in r²SCAN+rVV10 is typically 20 to 30% too narrow, by our tests.", "With spin–orbit coupling a gap in r²SCAN+rVV10 is usually too narrow, so it needn't be nearer the real one than the gap without."], "values": {"filled_shells": {"Rb 4p": {"electrons_per_atom": 6.0, "centre_eV": -10.9, "lower_mark_eV": -11.1, "upper_mark_eV": -10.5}, "Sc 3d": {"electrons_per_atom": 1.6, "centre_eV": -1.46, "lower_mark_eV": null, "upper_mark_eV": -1.0}, "Ac 6d": {"electrons_per_atom": 1.9, "centre_eV": null, "lower_mark_eV": null, "upper_mark_eV": -0.8}, "Ac 5f": {"electrons_per_atom": 0.4, "centre_eV": -2.13, "lower_mark_eV": -9.6, "upper_mark_eV": -0.3}, "Te 5s": {"electrons_per_atom": 1.7, "centre_eV": -9.66, "lower_mark_eV": -10.4, "upper_mark_eV": -9.4}, "Te 5p": {"electrons_per_atom": 4.8, "centre_eV": -1.31, "lower_mark_eV": -2.4, "upper_mark_eV": -0.4}}, "shares_within_0.3_eV_of_the_valence_band_top_percent": {"Te 5p": 88, "Ac 5f": 5, "Ac 6d": 3, "Sc 3d": 1, "the rest": 2}, "shares_within_0.3_eV_of_the_conduction_band_bottom_percent": {"Sc 3d": 52, "Ac 6d": 29, "Te 5p": 6, "Ac 5f": 1, "the rest": 11}, "shares_of_the_highest_filled_state_percent": {"Te 5p": 90, "Ac 5f": 7, "Ac 6d": 1, "the rest": 1}, "shares_of_the_lowest_empty_state_percent": {"Sc 3d": 43, "Ac 6d": 37, "Te 5p": 4, "Te 5s": 1, "the rest": 15}}, "structure": {"cell": {"a": 8.1, "b": 14.032, "c": 8.857, "beta": 107.88}, "sites": [["Rb", "2a", 0, 0, 0], ["Rb", "4g", 0, 0.3256, 0], ["Sc", "2d", 0, 0.5, 0.5], ["Ac", "4h", 0, 0.1657, 0.5], ["Te", "4i", 0.2661, 0, 0.7091], ["Te", "8j", 0.221, 0.3474, 0.7061]], "relaxed_in": "r²SCAN+rVV10", "starting_structure": "a calculated one from the Alexandria database"}, "ground_state": {"method": "r²SCAN+rVV10", "program": "our DFT code", "energy_above_hull_meV_per_atom": 30, "magnetic_order": "none"}, "notes_on_the_results": {"notes": ["Part of Ac 6d lies far down, among the s bands, which pull its lower mark down to −9.7 eV, and can pull its centre too, which comes out at −2.57 eV, so neither is given as a value.", "Part of Sc 3d lies far down, among the s bands, which pull its lower mark down to −5.2 eV, so that isn't given as a value.", "The highest energy at which Rb 4p holds most of the states is −10.78 eV, and the next band begins 0.40 eV above that."]}, "run_times": {"this_property": ["Our DFT code, r²SCAN+rVV10 single point with density of states (12 atoms, 48 k-points, 448-point k-mesh for the density of states): 97 s on 16 vCPUs (Intel Xeon)."]}}